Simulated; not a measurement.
{"formula": "LaAg3Ti4O12", "space_group": "Im-3", "property": "orbital make-up of the electronic states", "method": {"name": "r²SCAN, with Löwdin's projections of the states", "program": "our DFT code", "known_error": "In our tests on 61 crystals, our DFT code and VASP agreed within 0.05 eV on a centre and 1 point on a share nine times in ten, but another choice of orbitals often changes a share by 10 to 60% of itself, and typically moves a centre by 0.1 eV, or by 0.3 for an early metal's d and 0.7 for a metal's p."}, "notes": ["Our DFT code projects the states on free atoms' orbitals, made orthogonal by Löwdin's method, and our own script averages over energy, so counts and shares are approximate.", "A shell's centre is the mean energy of the middle 80% of its filled states, over all its element's atoms, and its marks are the means around their 10% and 90% points. Its count includes its share of the bonds, so a formally empty shell has one too.", "What a shell has below the lowest energy that is counted, as in the 2s bands of N, O and F, is left out, so its count can be short.", "Energies are from the Fermi level, and states are counted down to −12 eV. A shell may have gaps between its marks, so its centre is a mean and needn't be a level. Weight in a distant band can pull a mark far out, and the centre too.", "Densities of states are of both spins, and are converged to about 5%, except beside narrow peaks and in dips. Those at the Fermi level are averaged over about 0.1 eV, so beside a steep edge they take in its tail.", "The rest of the states lies in shells that aren't named, such as most elements' outer s, or in no orbital, as between the atoms. Most metals' empty p shells aren't projected on, so their neighbours' counts and shares take in part of that weight.", "The d shell of La is wide enough to take in part of the neighbours' states, so its weight in the filled states and at the Fermi level can be too high.", "The f shell of La is empty in the free atom, so its count is mixed in from other states, and its weight in the filled states and at the Fermi level depends much on the projection.", "The remaining notes are on the crystal's structure and ground state.", "Without a U, r²SCAN can turn an insulating oxide or halide with moments into a metal.", "r²SCAN can give a metal moments that are too large, or that the real one lacks, and can choose the wrong order."], "structure": {"cell": {"a": 7.649}, "sites": [["Ag", "6b", 0, 0.5, 0.5], ["La", "2a", 0, 0, 0], ["Ti", "8c", 0.25, 0.25, 0.25], ["O", "24g", 0, 0.1962, 0.2833]], "relaxed_in": "r²SCAN", "starting_structure": "a calculated one from the Open Quantum Materials Database"}, "values": {"filled_shells": {"Ag 4d": {"electrons_per_atom": 9.5, "centre_eV": -3.17, "lower_mark_eV": -5.2, "upper_mark_eV": -1.4}, "La 5d": {"electrons_per_atom": 1.1, "centre_eV": -4.07, "lower_mark_eV": -5.9, "upper_mark_eV": -1.8}, "La 4f": {"electrons_per_atom": 0.2, "centre_eV": -2.9, "lower_mark_eV": -5.3, "upper_mark_eV": -1.4}, "Ti 3d": {"electrons_per_atom": 1.9, "centre_eV": -4.47, "lower_mark_eV": -5.8, "upper_mark_eV": -1.9}, "O 2p": {"electrons_per_atom": 4.9, "centre_eV": -3.68, "lower_mark_eV": -5.7, "upper_mark_eV": -1.6}}, "states_at_the_fermi_level_per_eV_per_atom": 0.26, "mean_states_per_eV_per_atom_in_ranges_from_the_fermi_level": {"−1.5 to 0 eV": 0.29, "−0.3 to 0 eV": 0.16, "0 to 0.3 eV": 0.32, "0 to 1.5 eV": 0.082}, "shares_at_the_fermi_level_percent": {"Ag 4d": 44, "O 2p": 38, "Ti 3d": 15, "the rest": 3}, "states_at_the_fermi_level_per_eV_per_atom_of_its_element": {"Ag 4d": 0.76, "La 5d": 0.017, "La 4f": 0.005, "Ti 3d": 0.19, "O 2p": 0.17}}, "ground_state": {"method": "r²SCAN", "program": "our DFT code", "energy_above_hull_meV_per_atom": 22, "magnetic_order": "ferromagnetic"}, "notes_on_the_results": {"notes": ["Within 1.5 eV of the Fermi level the density of states, per eV and atom and averaged over about 0.1 eV, is highest (0.66) at −1.35 eV. It stays above half of that from −1.58 to −1.12 eV, which reaches beyond those 1.5 eV. Unaveraged, it is under 0.002, as in a gap or a very light band, from about +0.42 to +1.17 eV.", "The remaining notes are on the crystal's structure and ground state.", "The ground state's Fermi level lies about 0.4 eV below a gap of about 0.8 eV, with 2 holes between them for every 20 atoms."]}, "run_times": {"this_property": ["Our DFT code, r²SCAN single point with density of states (20 atoms, 7×7×7 k-mesh, 12×12×12 k-mesh for the density of states, spin-polarised): 38 s on 16 vCPUs (AMD EPYC)."]}}